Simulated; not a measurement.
{"formula": "RhNpRuO6", "space_group": "P-31c", "property": "refractive index and optical absorption", "method": {"name": "r²SCAN by independent particles, moved to HSE06's gap, without excitons, local fields, phonons or spin–orbit coupling", "program": "dft", "known_error": "We have no test on magnets, and in our tests on 54 other crystals with direct gaps over 1.2 eV, it missed the refractive index measured below the gap by 3% on average."}, "notes": ["Spin–orbit coupling, which is left out, splits a partly filled f shell, and may change the gap and this spectrum markedly.", "The onsets share the error of HSE06's gap. We have no test on such magnets, and in our tests on four magnetic dioxides of actinides HSE06 missed the measured gap by 0.3 eV on average.", "The remaining notes are on the crystal's structure and ground state.", "A partly filled 5f shell has several states in r²SCAN, and a calculation can end in one that is up to 0.1 eV per atom above the lowest, with another gap and another ranking of the magnetic orders.", "The ground state's moments on neptunium are the spins alone, without the orbital moments that spin–orbit coupling brings. The real moments on neptunium, and their order, may be quite different, or they may vanish.", "r²SCAN puts the filled 5f levels of neptunium too high and the empty ones too low, so the real gap may be much wider than r²SCAN's, as it was by 1.5 to 2 eV in our tests of three dioxides.", "The magnetic orders were compared without spin–orbit coupling, which is strong on Ru, and can change which is lowest.", "r²SCAN can choose the wrong magnetic order, or give one to a crystal that really has none."], "caution": "Some of these results are doubtful; see the notes after them.", "values": {"refractive_index_at_long_wavelengths": 3.27, "electronic_permittivity": 10.7, "refractive_index_at_589_nm": 4.21, "refractive_index_at_589_nm_by_polarisation": {"across c": 4.29, "along c": 4.05}, "birefringence_at_long_wavelengths": 0.186, "birefringence_at_589_nm": 0.308, "abbe_number": null, "onset_of_direct_absorption_at_1_per_μm_eV": 1.69, "onset_above_band_gap_eV": 0.19, "onset_of_direct_absorption_at_10_per_μm_eV": 2.21, "direct_absorption_at_589_nm_per_μm": 2.4, "efficiency_of_an_ideal_solar_cell_0.5_μm_thick_by_direct_absorption_percent": 25.4}, "structure": {"cell": {"a": 5.131, "c": 9.005}, "sites": [["Rh", "2c", "1/3", "2/3", 0.25], ["Np", "2d", "2/3", "1/3", 0.25], ["Ru", "2b", 0, 0, 0], ["O", "12i", 0.0081, 0.3309, 0.1242]], "relaxed_in": "r²SCAN", "starting_structure": "a calculated one from the Alexandria database"}, "ground_state": {"method": "r²SCAN", "program": "dft", "energy_above_hull_meV_per_atom": 80, "magnetic_order": "antiferromagnetic"}, "notes_on_the_results": {"notes": ["Every transition is moved up by 1.14 eV, which makes the least direct gap 1.53 eV, as in HSE06. The band gap in HSE06 is 1.50 eV, and without phonons nothing is absorbed between the two.", "The transition across r²SCAN's least direct gap is forbidden or nearly so: its Kane energy 2|p|²/m is under 0.01 eV. No transition at that point up to 3.0 eV higher has a mean Kane energy of 1 eV.", "The polarisations' onsets lie close together: their spread, from where one reaches 1 per μm to where all do, is 0.05 eV.", "Up to 9 eV, the mean ε₂, smoothed by 0.1 eV, has peaks of 18 at 3.0 eV and 6.5 at 6.9 eV.", "Light of 589 nm lies above the direct gap, so the index there is the real part of a complex one, which we haven't tested and which can change fast with the wavelength. The mean index rises by 0.0509 from 656 to 486 nm, for an Abbe number of 63.5, which doesn't count, since the crystal absorbs at or near those wavelengths.", "Sunlight (AM1.5G) offers 29.0 mA/cm² above the band gap of 1.50 eV, of which a film 500 nm thick on a mirror, with no reflection at its front, absorbs 23.1. With only the radiative loss of a perfect absorber with that gap, a film's efficiency would be 25.4%. That is as uncertain as the absorption near the edge.", "The shift exceeds the gap that it corrects, so the strength of the absorption near the edge is uncertain. Where that absorption is strong, the index is uncertain too, even at long wavelengths. In a magnet one shift for all transitions is crude, and those within an ion's own shell, which colour many such crystals, are missing. With Np, spin–orbit coupling could lower the edge by anything from almost nothing to about 1.2 eV, and no value from this spectrum is corrected for that. If p, d or f levels of Np form a band edge, spin–orbit coupling mixes them, which can brighten a weak or forbidden transition, though not one that parity forbids. r²SCAN misplaces the f levels of Np, so the transitions from or to them are unreliable.", "The order of its spins splits polarisations that the given structure makes alike, so the spread of the onsets is unsure, and the birefringence may owe something to that order.", "HSE06 can hold up moments and open a false gap in a compound of a 4d or 5d metal that is really a metal, as many ruthenates and molybdates are.", "The remaining notes are on the crystal's structure and ground state.", "The ground state's band edges weren't searched for again with spin–orbit coupling, so its gap with that may be too wide."]}, "run_times": {"this_property": ["HSE06 single point with band energies, 2 runs (36 atoms, 16 k-points, bands at 5 k-points, spin-polarised): 16 to 39 min each on 16 vCPUs (Intel Xeon).", "PBEsol+U single point, with its SCF unconverged (36 atoms, 12 k-points, spin-polarised): 2.6 min on 4 vCPUs (Intel Xeon).", "PBEsol+U single point, 2 runs (36 atoms, 12 k-points, spin-polarised): 28 to 67 s each on 4 vCPUs (Intel Xeon).", "PBEsol+U search for the lowest filling of the orbitals (36 atoms, 12 k-points, spin-polarised, light settings): 13 min on 4 vCPUs (Intel Xeon).", "r²SCAN single point with independent-particle optics, 2 runs (36 atoms, 128 k-points, spin-polarised): 1.9 min (1 k-point for the optics, 129 empty bands) and 2.0 h (183 empty bands, k·p interpolation between the k-points) on 16 vCPUs (Intel Xeon).", "Together these used 48 vCPU-hours."]}}